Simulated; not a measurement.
{"formula": "Zn2PtO4", "space_group": "Imma", "property": "band gap", "method": {"name": "HSE06, without phonons or spin–orbit coupling, but for the values that name the coupling", "program": "dft", "known_error": "We have no test on such crystals, and in our tests on nine compounds of Pd, Pt or Ir without moments, none an oxide, fluoride or chloride, HSE06 missed the measured gap by 0.3 eV on average, either way."}, "notes": ["The change that spin–orbit coupling makes to the gap is from HSE06 made self-consistent with it.", "Coordinates of k are in the reciprocal axes of the conventional cell."], "structure": {"cell": {"a": 5.882, "b": 6.129, "c": 8.672}, "sites": [["Zn", "4c", 0.25, 0.25, 0.25], ["Zn", "4e", 0, 0.25, 0.6487], ["Pt", "4a", 0, 0, 0], ["O", "8h", 0, 0.0183, 0.233], ["O", "8i", 0.2271, 0.25, 0.9989]], "relaxed_in": "r²SCAN", "starting_structure": "a calculated one from the Materials Project"}, "values": {"band_gap_eV": 2.34, "gap_type": "indirect", "valence_top_at": "Γ", "conduction_bottom_at": "zone-boundary point k = (0, 0, 1)", "least_direct_gap_eV": 2.75, "least_direct_gap_at": "zone-boundary point k = (0, 0, 1)", "band_gap_with_spin_orbit_eV": 2.45, "least_direct_gap_with_spin_orbit_eV": 2.82}, "ground_state": {"method": "r²SCAN", "program": "dft", "energy_above_hull_meV_per_atom": 13, "band_gap_eV": 1.0, "band_gap_with_spin_orbit_eV": 1.09, "magnetic_order": "none"}, "notes_on_the_results": {"notes": ["The remaining notes are on the crystal's structure and ground state.", "The crystal lies 13 meV per atom above another structure of this formula, one built by analogy with a form of Zn₂TiO₄, in space group P4_322."]}, "run_times": {"this_property": ["HSE06 single point with band energies, 2 runs (14 atoms): 17 s (3×3×3 k-mesh, bands at 1 k-point) and 25 s (5×5×5 k-mesh, bands at 4 k-points) on 16 vCPUs (AMD EPYC).", "HSE06+SOC single point with band energies (14 atoms, 3×3×3 k-mesh, bands at 1 k-point): 56 s on 16 vCPUs (AMD EPYC).", "Together these used 26 vCPU-minutes."]}}